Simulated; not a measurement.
{"series": "BHN(C(CH3)(NCH3))(CH3)*, on the clean faces of conductors", "what_changes": "the face", "about": "These values are gathered from the members' own records, and the series may have further members that aren't given here. A pair of members is compared in the methods that have both. The methods disagree on it if two put it in opposite orders, each by more than any stated margin, and it's otherwise too close to tell if one is within that margin. Signs are counted likewise. A percentage is null where the mean size is within the margin. Agreement between methods doesn't show that they're right.", "quantities": [{"quantity": "the energy of BH3(g) + 2 NH3(g) + 4 CH4(g) → BHN(C(CH3)(NCH3))(CH3)* + 7.5 H2(g), in eV", "methods_and_checks": ["Plane-wave PAW DFT. rev-vdW-DF2 made the structures and vibrations, from starts that learned potentials proposed, and r²SCAN+rVV10, optB88-vdW and RPBE are single points on those structures. optB88-vdW is close kin to rev-vdW-DF2, so their agreement shows little, and RPBE has no dispersion, so it binds large fragments too weakly. A star marks what is adsorbed. Each fragment is alone in its cell on a clean face, where a film that grows is crowded and rough. Energies are electronic, with no zero-point energy unless they say so. Against 9 binding energies of H, O and small molecules on Ru, Rh and Ir, derived from measurements, the mean absolute error was 0.33 eV (29% of the mean size) in rev-vdW-DF2, 0.49 (43%) in r²SCAN+rVV10, 0.33 (29%) in optB88-vdW and 0.29 (25%) in RPBE. In rev-vdW-DF2, all of them were too strong. RPBE's error is mostly that of NH₃ and two alkanes, which it binds too weakly or not at all. In rev-vdW-DF2, 7 differences between them of over 0.2 eV (0.61 on average) were 25% off, and 100% had the right sign. So rev-vdW-DF2 missed our pass mark (0.2 eV and 25%, with differences under 50% off and 85% right in sign). Trends between faces are barely tested. No measured case had a halogen, a precursor or a large ligand, or was on Mo or a compound."], "members": [{"member": "Co(0001)", "rev-vdW-DF2": 1.27, "r²SCAN+rVV10": 2.04, "optB88-vdW": 1.38, "RPBE": 4.35}, {"member": "Cu(111)", "rev-vdW-DF2": 2.55, "r²SCAN+rVV10": 2.8, "optB88-vdW": 2.53, "RPBE": 4.78}, {"member": "Ir(111)", "note": "In DFT 1 of its 5 starts didn't stay whole, and the lowest of those became BN(C(CH3)(NCH3))(CH3)* + H*, so this minimum may be a high and short-lived one, whose energy is no guide to how strongly the face binds it.", "rev-vdW-DF2": 0.47, "r²SCAN+rVV10": 0.59, "optB88-vdW": 0.64, "RPBE": 3.41}, {"member": "Ni(111)", "rev-vdW-DF2": 1.14, "r²SCAN+rVV10": 1.61, "optB88-vdW": 1.15, "RPBE": 3.52}, {"member": "Rh(111)", "note": "In DFT 1 of its 5 starts didn't stay whole, and the lowest of those became BN(C(CH3)(NCH3))(CH3)* + H*, so this minimum may be a high and short-lived one, whose energy is no guide to how strongly the face binds it.", "rev-vdW-DF2": 0.58, "r²SCAN+rVV10": 0.76, "optB88-vdW": 0.73, "RPBE": 3.55}, {"member": "Ru(0001)", "rev-vdW-DF2": 0.11, "r²SCAN+rVV10": 0.38, "optB88-vdW": 0.28, "RPBE": 3.06}, {"member": "Ru(10-11)", "note": "In DFT 1 of its 5 starts didn't stay whole, and the lowest of those became BN(C(CH3)(NCH3))(CH3)* + H*, so this minimum may be a high and short-lived one, whose energy is no guide to how strongly the face binds it.", "rev-vdW-DF2": -0.37, "r²SCAN+rVV10": -0.15, "optB88-vdW": -0.15, "RPBE": 2.57}, {"member": "Ru(10-15)", "rev-vdW-DF2": -0.17, "r²SCAN+rVV10": 0.05, "optB88-vdW": -0.02, "RPBE": 2.27}], "agreement": {"margin": 0.05, "all methods but RPBE": {"on_each_member's_sign": {"agree": 7, "disagree": 0, "too_close_to_tell": 1}, "on_each_pair's_order": {"agree": 28, "disagree": 0}}, "all methods": {"on_each_member's_sign": {"agree": 6, "disagree": 2}, "on_each_pair's_order": {"agree": 26, "disagree": 1, "too_close_to_tell": 1}}, "r²SCAN+rVV10 against rev-vdW-DF2": {"on_each_member's_sign": {"agree": 7, "disagree": 0, "too_close_to_tell": 1}, "on_each_pair's_order": {"agree": 28, "disagree": 0}, "mean_difference": 0.313, "mean_absolute_difference_as_percent_of_the_mean_size": 37.5, "mean_absolute_difference_in_changes_between_members_as_percent_of_their_mean_size": 20.0}, "optB88-vdW against rev-vdW-DF2": {"on_each_member's_sign": {"agree": 7, "disagree": 0, "too_close_to_tell": 1}, "on_each_pair's_order": {"agree": 28, "disagree": 0}, "mean_difference": 0.12, "mean_absolute_difference_as_percent_of_the_mean_size": 15.0, "mean_absolute_difference_in_changes_between_members_as_percent_of_their_mean_size": 8.6}, "RPBE against rev-vdW-DF2": {"on_each_member's_sign": {"agree": 6, "disagree": 2}, "on_each_pair's_order": {"agree": 26, "disagree": 1, "too_close_to_tell": 1}, "mean_difference": 2.74, "mean_absolute_difference_as_percent_of_the_mean_size": 329.3, "mean_absolute_difference_in_changes_between_members_as_percent_of_their_mean_size": 33.8}}}]}